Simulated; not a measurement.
{"formula": "C8H8Br2O", "space_group": "P2_1", "property": "refractive index and optical absorption", "method": {"name": "r²SCAN+rVV10 by independent particles, moved to HSE06's gap, without excitons, local fields, phonons or spin–orbit coupling", "program": "dft", "known_error": "In our tests on three crystals of molecules or rare-gas atoms the refractive index was 6 to 9% too high, partly because their relaxed cells are denser than the measured ones."}, "notes": ["Local fields, which are strong in a molecule or a molecular ion, would lower the index most along its bonds, and can halve the birefringence, though they hardly changed a carbonate's.", "The onsets rest on HSE06's gap, which is too narrow in such crystals, and leave out excitons, which lower a real edge and so take back much of that error, or reverse it. In our two tests, that gap lay 0.3 and 0.4 eV above the measured edge of absorption.", "Coordinates of k are in the reciprocal axes of the conventional cell.", "The remaining notes are on the crystal's structure and ground state.", "In a crystal of molecules, the gap in r²SCAN+rVV10 was typically 35 to 45% narrower than by G₀W₀ in our tests."], "structure": {"cell": {"a": 7.228, "b": 4.417, "c": 13.298, "beta": 93.86}, "sites": [["C", "2a", 0.0293, 0, 0.2178], ["C", "2a", 0.0526, 0.3126, 0.3753], ["C", "2a", 0.0537, 0.6038, 0.6959], ["C", "2a", 0.0669, 0.3021, 0.8494], ["C", "2a", 0.2207, 0.1015, 0.196], ["C", "2a", 0.2315, 0.5, 0.6797], ["C", "2a", 0.2423, 0.1995, 0.8283], ["C", "2a", 0.3256, 0.2953, 0.7434], ["H", "2a", 0.0341, 0.9055, 0.5685], ["H", "2a", 0.0471, 0.0511, 0.9688], ["H", "2a", 0.1121, 0.501, 0.3353], ["H", "2a", 0.1684, 0.193, 0.415], ["H", "2a", 0.2176, 0.3224, 0.1584], ["H", "2a", 0.2851, 0.9429, 0.1463], ["H", "2a", 0.3095, 0.1252, 0.2652], ["H", "2a", 0.4622, 0.2152, 0.7282], ["O", "2a", 0.0165, 0.7204, 0.066], ["Br", "2a", 0.3643, 0.6473, 0.5703], ["Br", "2a", 0.3744, 0.9374, 0.9203]], "relaxed_in": "r²SCAN+rVV10", "starting_structure": "a measured one from the Crystallography Open Database"}, "values": {"refractive_index_at_long_wavelengths": 1.81, "electronic_permittivity": 3.28, "refractive_index_at_589_nm": 1.86, "refractive_index_at_589_nm_by_polarisation": {"along b": 1.77, "at 41° from a": 1.84, "at 37° from c": 1.96}, "birefringence_at_long_wavelengths": 0.172, "birefringence_at_589_nm": 0.19, "abbe_number": 24, "onset_of_direct_absorption_at_1_per_μm_eV": 4.64, "onset_above_band_gap_eV": 0.02, "onset_of_direct_absorption_at_10_per_μm_eV": 4.7, "direct_absorption_at_589_nm_per_μm": 0, "efficiency_of_an_ideal_solar_cell_0.5_μm_thick_by_direct_absorption_percent": 0.0}, "ground_state": {"method": "r²SCAN+rVV10", "program": "dft", "energy_above_hull_meV_per_atom": 166, "magnetic_order": "none"}, "notes_on_the_results": {"notes": ["Every transition is moved up by 0.80 eV, which makes the least direct gap 4.64 eV, as in HSE06. The band gap in HSE06 is 4.62 eV, and without phonons nothing is absorbed between the two.", "The transition across r²SCAN+rVV10's least direct gap, at a point near k = (0, 0.48, 0), is allowed: its Kane energy 2|p|²/m is 1.04 eV, as a mean over polarisations. Several states lie at each end, and the Kane energy is summed over those at one end.", "The polarisations' onsets lie close together: their spread, from where one reaches 1 per μm to where all do, is 0.08 eV.", "Up to 12 eV, the mean ε₂, smoothed by 0.1 eV, has peaks of 4.6 at 5.6 eV, 1.1 at 6.7 eV and 3.6 at 9.9 eV.", "The remaining notes are on the crystal's structure and ground state.", "Its volume ends 7% smaller than in the measured structure from which it began. The calculation leaves out thermal and zero-point expansion."]}, "run_times": {"this_property": ["HSE06 single point with band energies (38 atoms, 18 k-points, bands at 8 k-points): 61 s on 16 vCPUs (Intel Xeon).", "r²SCAN+rVV10 single point with independent-particle optics (38 atoms, 48 k-points, 24-point k-mesh for the optics, 159 bands, k·p interpolation between the k-points): 28 s on 16 vCPUs (Intel Xeon).", "r²SCAN+rVV10 single point with independent-particle optics (38 atoms, 48 k-points, 1 k-point for the optics, 60 empty bands): 25 s on 16 vCPUs (Intel Xeon).", "Together these used 30 vCPU-minutes."]}}